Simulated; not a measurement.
{"formula": "Tl2CuMnBr5", "space_group": "Cmc2_1", "property": "orbital make-up of the electronic states", "method": {"name": "r²SCAN+U+rVV10 (U = 1.7 eV on Mn), with Löwdin's projections of the states", "program": "our DFT code", "known_error": "In our tests on eleven compounds of Cr to Ni, VASP's U, which acts on other orbitals than our DFT code's, gave the d states 1 to 9 points more of the valence edge, in one made the lowest empty state another band's, and moved the d states' centre up by up to 0.4 eV and the anion's p down by up to 0.6 in the five where those were compared, while another choice of orbitals often changes a share by 10 to 60% of itself."}, "notes": ["Our DFT code projects the states on free atoms' orbitals, made orthogonal by Löwdin's method, and our own script averages over energy, so counts and shares are approximate.", "A shell's centre is the mean energy of the middle 80% of its filled states, over all its element's atoms, and its marks are the means around their 10% and 90% points. Its count includes its share of the bonds, so a formally empty shell has one too.", "Energies are from the valence-band top, and states are counted down to −12 eV, or −17 for Tl 6s, Tl 6p and Br 4p. A shell may have gaps between its marks, so its centre is a mean and needn't be a level. Weight in a distant band can pull a mark far out, and the centre too.", "The U lowers the filled states of the shell that it acts on and raises the empty ones, so these figures depend on its size.", "The shares of the highest filled and the lowest empty state are means over any states that are degenerate with them. Those within 0.3 eV can differ, since a flatter band nearby can outweigh that state.", "The rest of the states lies in shells that aren't named, such as most elements' outer s, or in no orbital, as between the atoms. Most metals' empty p shells aren't projected on, so their neighbours' counts and shares take in part of that weight.", "These states are calculated without spin–orbit coupling, which would split Br 4p and Tl 6p.", "The remaining notes are on the crystal's structure and ground state.", "r²SCAN binds monovalent Cu in halides too weakly against divalent Cu and the metal, by 0.3 to 0.5 eV for each Cu atom in our tests against measurement. So it makes the real CuCl, CuBr and CuI unstable, and halides with less Cu too stable.", "In our tests on five chlorides and bromides, the gap in r²SCAN with a U was up to 1.5 eV too narrow.", "With spin–orbit coupling a gap in r²SCAN+U+rVV10 is usually too narrow, so it needn't be nearer the real one than the gap without.", "r²SCAN+U+rVV10 can choose the wrong magnetic order, or give one to a crystal that really has none."], "caution": "The crystal's structure or ground state is in some doubt; see the notes after the results.", "structure": {"cell": {"a": 4.069, "b": 18.501, "c": 13.565}, "sites": [["Tl", "4a", 0, 0.122, 0], ["Tl", "4a", 0, 0.1253, 0.3651], ["Cu", "4a", 0, 0.4461, 0.2743], ["Mn", "4a", 0, 0.1968, 0.6735], ["Br", "4a", 0, 0.0497, 0.675], ["Br", "4a", 0, 0.3021, 0.0415], ["Br", "4a", 0, 0.3067, 0.3128], ["Br", "4a", 0, 0.3403, 0.6807], ["Br", "4a", 0, 0.5022, 0.4311]], "relaxed_in": "r²SCAN+U+rVV10 (U = 1.7 eV on Mn)", "starting_structure": "a calculated one from the Alexandria database"}, "values": {"filled_shells": {"Tl 6s": {"electrons_per_atom": 1.9, "centre_eV": -4.74, "lower_mark_eV": -6.4, "upper_mark_eV": -1.8}, "Tl 6p": {"electrons_per_atom": 0.9, "centre_eV": null, "lower_mark_eV": null, "upper_mark_eV": -2.2}, "Cu 3d": {"electrons_per_atom": 9.9, "centre_eV": -0.85, "lower_mark_eV": -2.8, "upper_mark_eV": -0.3}, "Mn 3d": {"electrons_per_atom": 5.2, "centre_eV": -4.8, "lower_mark_eV": -5.6, "upper_mark_eV": -2.8}, "Br 4p": {"electrons_per_atom": 5.5, "centre_eV": -3.52, "lower_mark_eV": -5.4, "upper_mark_eV": -1.7}}, "shares_within_0.3_eV_of_the_valence_band_top_percent": {"Cu 3d": 73, "Br 4p": 24, "the rest": 2}, "shares_within_0.3_eV_of_the_conduction_band_bottom_percent": {"Tl 6p": 76, "Br 4p": 5, "Mn 3d": 4, "Tl 6s": 1, "the rest": 13}, "shares_of_the_highest_filled_state_percent": {"Cu 3d": 71, "Br 4p": 28, "the rest": 1}, "shares_of_the_lowest_empty_state_percent": {"Tl 6p": 80, "Br 4p": 4, "Mn 3d": 2, "the rest": 13}}, "ground_state": {"method": "r²SCAN+U+rVV10", "program": "our DFT code", "energy_above_hull_meV_per_atom": 24, "magnetic_order": "antiferromagnetic"}, "notes_on_the_results": {"notes": ["Part of Tl 6p lies far down, among the s bands, which pull its lower mark down to −15.7 eV, and can pull its centre too, which comes out at −5.83 eV, so neither is given as a value.", "The remaining notes are on the crystal's structure and ground state.", "The crystal's relaxation moved far from the starting structure."]}, "run_times": {"this_property": ["Our DFT code, r²SCAN+U+rVV10 single point with density of states (18 atoms, 147 k-points, 784-point k-mesh for the density of states, spin-polarised): 16 min on 16 vCPUs (Intel Xeon)."]}}